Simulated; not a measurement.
{"formula": "CdZnGe2P4", "space_group": "I-4", "property": "Seebeck coefficient against doping and temperature", "of": {"carriers": "electrons"}, "method": {"name": "Boltzmann equation at a constant relaxation time, on HSE06's bands with spin–orbit coupling, as our own script fitted them to its levels and r²SCAN's", "program": "The DFT code and BoltzTraP2 26.3.1"}, "notes": ["Each mass is that of one parabolic band with as many electrons and the same conductivity or Seebeck coefficient.", "The values without an axis are for grains of all orientations side by side.", "While one sign of carrier conducts, the coefficient depends on how the relaxation time changes with energy, and not on its length. The second set of values has scattering in proportion to the density of states, which in doped crystals missed measurements by more, nearly always falling short, and sometimes had the wrong sign.", "Doping only moves the Fermi level in the static crystal's bands, which is crude at 10²¹ per cm³. Phonon drag and polarons are left out, and whether the crystal can be so doped or so heated isn't calculated.", "The remaining notes are on the crystal's structure and ground state.", "The gap in r²SCAN is typically 20 to 30% too narrow, by our tests."], "caution": "Some of these results are doubtful; see the notes after them.", "values": {"net_doping_per_cm3": [1e+18, 1e+19, 1e+20, 1e+21], "seebeck_coefficient_microvolt_per_K": {"300 K": [-393, -207, -85, -51], "600 K": [-523, -330, -176, -95], "900 K": [-624, -428, -252, -130]}, "seebeck_coefficient_with_scattering_by_density_of_states_microvolt_per_K": {"300 K": [-331, -147, -23, 3], "600 K": [-426, -233, -67, -2], "900 K": [-496, -300, -120, -15]}, "seebeck_coefficient_by_axis_microvolt_per_K": {"a": {"300 K": [-395, -209, -85, -53], "600 K": [-524, -331, -175, -99], "900 K": [-626, -430, -254, -135]}, "c": {"300 K": [-388, -203, -85, -46], "600 K": [-521, -329, -177, -85], "900 K": [-620, -424, -248, -116]}}, "conductivity_over_relaxation_time_1e18_per_ohm_m_s": {"300 K": [0.11, 1.0, 9.3, 63], "600 K": [0.094, 0.93, 8.5, 60], "900 K": [0.079, 0.78, 7.3, 55]}, "conductivity_over_relaxation_time_by_axis_1e18_per_ohm_m_s": {"a": {"300 K": [0.11, 1.1, 10, 66], "600 K": [0.099, 0.98, 9.0, 64], "900 K": [0.083, 0.83, 7.7, 59]}, "c": {"300 K": [0.098, 0.95, 8.0, 59], "600 K": [0.084, 0.83, 7.5, 54], "900 K": [0.069, 0.69, 6.4, 47]}}, "undoped_seebeck_coefficient_microvolt_per_K": {"900 K": -240}, "undoped_seebeck_coefficient_with_scattering_by_density_of_states_microvolt_per_K": {"900 K": -687}, "undoped_seebeck_coefficient_by_axis_microvolt_per_K": {"a": {"900 K": -294}, "c": {"900 K": -124}}, "undoped_conductivity_over_relaxation_time_1e18_per_ohm_m_s": {"900 K": 9.7e-05}, "undoped_conductivity_over_relaxation_time_by_axis_1e18_per_ohm_m_s": {"a": {"900 K": 9.9e-05}, "c": {"900 K": 9.2e-05}}, "undoped_carriers_of_each_sign_per_cm3": {"900 K": 740000000000000.0}, "fermi_level_above_the_conduction_band_bottom_eV": {"300 K": [-0.05, 0.02, 0.15, 0.36], "600 K": [-0.17, -0.04, 0.11, 0.34], "900 K": [-0.33, -0.15, 0.05, 0.31]}, "conductivity_mass_in_electron_masses": {"300 K": [0.27, 0.27, 0.3, 0.44], "600 K": [0.3, 0.3, 0.33, 0.47], "900 K": [0.36, 0.36, 0.39, 0.51]}, "seebeck_mass_in_electron_masses": {"300 K": [0.46, 0.48, 0.64, 1.7], "600 K": [0.63, 0.65, 0.83, 1.7], "900 K": [0.92, 0.93, 1.1, 1.7]}, "highest_power_factor_over_relaxation_time_1e10_W_per_m_K2_s": {"300 K": 16, "600 K": 55, "900 K": 93}, "doping_at_that_power_factor_per_cm3": {"300 K": 1e+21, "600 K": 1e+21, "900 K": 1e+21}, "seebeck_coefficient_at_that_power_factor_microvolt_per_K": {"300 K": -51, "600 K": -95, "900 K": -130}, "with_a_coefficient_of_at_least_100_microvolt_per_K": {"highest_power_factor_over_relaxation_time_1e10_W_per_m_K2_s": {"300 K": 6.1, "600 K": 53}, "doping_at_that_power_factor_per_cm3": {"300 K": 6e+19, "600 K": 8e+20}, "seebeck_coefficient_at_that_power_factor_microvolt_per_K": {"300 K": -100, "600 K": -101}}, "gap_of_these_bands_eV": 1.83}, "structure": {"cell": {"a": 5.594, "c": 10.817}, "sites": [["Cd", "2a", 0, 0, 0], ["Zn", "2c", 0, 0.5, 0.25], ["Ge", "2b", 0, 0, 0.5], ["Ge", "2d", 0, 0.5, 0.75], ["P", "8g", 0.2311, 0.2379, 0.6302]], "relaxed_in": "r²SCAN", "starting_structure": "a calculated one from the Open Quantum Materials Database"}, "ground_state": {"method": "r²SCAN", "program": "dft", "energy_above_hull_meV_per_atom": 12, "magnetic_order": "none"}, "notes_on_the_results": {"notes": ["The bands are r²SCAN's, corrected by a fit to HSE06's own levels at 46 k-points. Near the edges the fit misses a point that is left out of it by about 7 meV, on average.", "The bands have a gap of 1.83 eV, against a gap of 1.35 eV in r²SCAN with spin–orbit coupling.", "Within 0.3 eV of their bottom, the conduction bands have minima at the zone-boundary point k = (0.5, 0.5, 0) (2 valleys), at Γ (one valley, 0.06 eV higher) and at a point near k = (0.14, 0, 1) (4 valleys, 0.20 eV higher). Here k is in the reciprocal axes of the conventional cell. Valleys with a barrier of under 15 meV between them count as one. Where two bands cross, the interpolation can make the crossing look like a valley.", "The sums count the calculated bands' states within 1.2 eV of the band edges, with BoltzTraP2's limit on the Fermi function's argument (fd._FD_XMAX) set to 60. For the second set, our script finds the mean squared velocity at each energy in bins of 0.005 meV, on up to eight randomly shifted k-meshes.", "BoltzTraP2 interpolated the bands from 508 k-points that symmetry leaves distinct, and misses further points near the edges by about 1 meV. As a check, the sums were repeated with those further points in the interpolation, with other random shifts. That changes the given tables of Seebeck coefficients and conductivities by 1% or less, with a coefficient's size taken as at least 86 μV/K and at most 500.", "The undoped values hang on the gap, and the coefficient above all on the assumption that electrons and holes have the same relaxation time. At 900 K they hold only for a perfect crystal, since a real one's defects can outnumber so few carriers. At 300 and 600 K so few carriers cross the gap that they aren't given.", "The highest power factor is sought among the dopings of 10¹⁷ to 10²¹ per cm³ that give the coefficient the carriers' own sign, and leave the Fermi level within 0.5 eV of the gap. At 300, 600 and 900 K it is still rising at one of those limits. At 300 and 600 K its coefficient is under 100 μV/K in size, so the carriers' own conduction of heat would leave a poor thermoelectric."], "on_the_method": {"known_error": "In our only tests with gaps over 1 eV in r²SCAN, on three oxides and TiCoSb, whose gaps reach 2.2 eV, it fell short of all 14 measured coefficients, typically by a third."}}, "run_times": {"this_property": ["r²SCAN+SOC single point with band energies, 8 runs (8 atoms, 4×4×4 k-mesh): from 12 s (bands at 13 k-points) to 32 s (bands at 157 k-points) on 16 vCPUs (AMD EPYC), summing to 2.9 min.", "r²SCAN+SOC single point with band energies (8 atoms, 4×4×4 k-mesh, bands at 8 k-points): 20 s on 4 vCPUs (AMD EPYC).", "Gaussian-process model of a hybrid's correction to the bands, 3 runs: 2 to 3 s each on 4 vCPUs, summing to 7 s.", "HSE06+SOC single point with band energies, 2 runs (8 atoms, 32 k-points, light settings): 2.0 min (bands at 17 k-points) and 2.8 min (bands at 21 k-points) on 16 vCPUs (AMD EPYC).", "BoltzTraP2, band interpolation and Boltzmann transport, 2 runs (8 atoms, 14 bands): 56 s (508 irreducible k-points) and 56 s (544 irreducible k-points) on 4 vCPUs (AMD EPYC).", "BoltzTraP2, band interpolation and search for valleys (8 atoms, 14 bands, 508 irreducible k-points): 21 s on 4 vCPUs (AMD EPYC).", "Together these used 2.2 vCPU-hours."]}}